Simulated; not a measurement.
{"formula": "MgMn2Au9", "space_group": "P4/mmm", "property": "Bader charges", "method": {"name": "r²SCAN, with Bader's analysis of the density", "program": "our DFT code", "known_error": "In our tests on over 100 crystals, our DFT code's and VASP's mean charges of an element differed by 0.01 e in the median, and by about 0.3 e at most, in perchlorates, where our DFT code's match a calculation with all the electrons."}, "notes": ["Sites are numbered by element in the order of the structure's list, and are given only where an element's atoms differ by 0.05 e or more.", "A Bader charge is not an oxidation state: in a salt it's usually smaller, and in an alloy it also counts how the atoms share the space.", "Our own script averages the atoms' charges, and gives any maximum of the density on a bond between two like atoms of a non-metal or metalloid to those atoms.", "Electrons between the atoms, as in an electride, count as an atom's unless the density has a maximum there.", "The values leave out spin–orbit coupling.", "The remaining notes are on the crystal's structure and ground state.", "r²SCAN can give a metal moments that are too large, or that the real one lacks, and can choose the wrong order."], "values": {"mean_charges_e": {"Mg": 1.65, "Mn": 1.08, "Au": -0.42}, "charges_of_unlike_sites_e": {"Au1": -0.55, "Au2": -0.36, "Au3": -0.36, "Au4": -0.46}, "mean_basin_volumes_Å3": {"Mg": 5.6, "Mn": 11.3, "Au": 19.8}}, "structure": {"cell": {"a": 4.1, "c": 12.273}, "sites": [["Mg", "1a", 0, 0, 0], ["Mn", "2g", 0, 0, 0.3335], ["Au", "1c", 0.5, 0.5, 0], ["Au", "2e", 0, 0.5, 0.5], ["Au", "2h", 0.5, 0.5, 0.3342], ["Au", "4i", 0, 0.5, 0.1679]], "relaxed_in": "r²SCAN", "starting_structure": "a calculated one from the Alexandria database"}, "ground_state": {"method": "r²SCAN", "program": "our DFT code", "energy_above_hull_meV_per_atom": 39, "magnetic_order": "antiferromagnetic"}, "run_times": {"this_property": ["Our DFT code, r²SCAN single point with Bader charges (24 atoms, 216 k-points, spin-polarised): 45 s on 16 vCPUs (AMD EPYC)."]}}